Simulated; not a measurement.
{"formula": "TlPuGe2Br8", "space_group": "P-1", "property": "relaxed structure and formation energy", "method": {"name": "r²SCAN+rVV10", "program": "dft", "known_error": "On compounds of Pa to Cm in our tests, with or without rVV10, it missed over 50 measured formation enthalpies by 0.07 to 0.08 eV per atom and 147 volumes by 2.2% on average."}, "notes": ["A learned potential took the relaxation's first steps, and DFT finished it. No distortion of lower symmetry was looked for, except any that an order of spins or orbitals brings, so the crystal may be unstable against one.", "The values with spin–orbit coupling rest on a further run, with no atom moved and the spins started along c. All the others leave it out. With Pa to Cm we haven't tested the coupling's effect on the formation energy against measurement, and it can differ much between functionals and between programs.", "The hull is built from a list of measured and predicted phases of these elements, in the same method. Most of those were relaxed by a learned potential and then loosely by DFT, which in a few left the potential's cell as it was.", "In our tests the cohesive energies of Th to Cm missed by up to 1 eV per atom.", "Without spin–orbit coupling, which lowers free atoms of Tl, Pb, Bi and Po, the cohesive energy is too high.", "The density takes Pu's mass number as 244.", "A label such as Br1 counts that element's sites, in the structure's order.", "Our list of phases has no other structure of this formula, so none was compared.", "A partly filled 5f shell has several states in r²SCAN, and a calculation can end in one that is up to 0.1 eV per atom above the lowest, with another gap and another ranking of the magnetic orders.", "The moments on plutonium are the spins alone, without the orbital moment, which opposes the spin and is usually as large or larger. The real moments on plutonium, and their order, may be quite different, or they may vanish. With five 5f electrons plutonium's real moment is about 1 μB at most, and with six it is zero, so a larger spin here doesn't mean a larger real moment.", "Plutonium has no stable isotope, so this crystal is radioactive.", "With spin–orbit coupling a gap in r²SCAN+rVV10 is usually too narrow, so it needn't be nearer the real one than the gap without.", "r²SCAN+rVV10 can choose the wrong magnetic order, or give one to a crystal that really has none."], "caution": "Some of these results are doubtful; see the notes after them.", "values": {"formation_energy_eV_per_atom": -1.029, "energy_above_hull_meV_per_atom": 72, "cohesive_energy_eV_per_atom": 3.2, "band_gap_eV": 1.05, "gap_is_direct": false, "least_direct_gap_eV": 1.06, "density_g_per_cm3": 5.0, "volume_Å3_per_atom": 34.11, "magnetic_order": "ferromagnetic", "kind_of_order_is_decided_in_this_method": false, "net_moment_μB_per_formula_unit": 5.0, "formation_energy_with_spin_orbit_eV_per_atom": -1.003, "band_gap_with_spin_orbit_eV": 0.92, "dimensions_of_bonding": 3, "is_polar": false, "nearest_neighbours_Å": {"Ge–Br": 2.46, "Pu–Br": 2.86, "Tl–Br": 3.2}, "neighbours": {"Tl": "6 Br (2 at 3.20, 2 at 3.22 and 2 at 3.29 Å) [TlBr₆ octahedron, angles 77 to 103°]", "Pu": "6 Br (4 at 2.86 and 2 at 2.92 Å) [PuBr₆ octahedron, angles 86 to 94°]", "Ge": "5 Br (4 at 2.46 to 2.87 and 1 at 3.28 Å) [1 more Br at 3.47 Å]", "Br1 and Br3": "1 Pu at 2.86 Å, 1 Ge at 2.80 to 2.87 Å and 1 Tl at 3.20 to 3.22 Å", "Br2": "1 Ge at 2.61 Å and 1 Pu at 2.92 Å", "Br4": "2 Ge at 2.46 and 3.28 Å and 1 Tl at 3.29 Å"}, "lowest_mixture_of_other_formulas": [{"formula": "GeBr2", "space_group": "P2_1/c", "share_of_atoms": 0.5, "formation_energy_eV_per_atom": -0.563, "structure_is_from": "the Materials Project"}, {"formula": "Tl2PuBr5", "space_group": "Pnma", "share_of_atoms": 0.333, "formation_energy_eV_per_atom": -1.49, "structure_is_from": "Alexandria"}, {"formula": "PuBr3", "space_group": "C2/m", "share_of_atoms": 0.167, "formation_energy_eV_per_atom": -1.936, "structure_is_from": "the Materials Project"}], "energy_above_that_mixture_meV_per_atom": 72}, "structure": {"cell": {"a": 6.458, "b": 7.041, "c": 9.073, "alpha": 84.11, "beta": 86.08, "gamma": 88.69}, "sites": [["Tl", "1a", 0, 0, 0], ["Pu", "1b", 0, 0, 0.5], ["Ge", "2i", 0.4789, 0.4815, 0.2484], ["Br", "2i", 0.258, 0.8361, 0.2759], ["Br", "2i", 0.2477, 0.3438, 0.4801], ["Br", "2i", 0.2693, 0.8482, 0.7227], ["Br", "2i", 0.2537, 0.3795, 0.0635]], "relaxed_in": "r²SCAN+rVV10", "before_relaxation": {"source": "a calculated one from the Alexandria database", "space_group": "P-1", "cell": {"a": 6.79, "b": 7.22, "c": 9.248, "alpha": 85.87, "beta": 87.72, "gamma": 86.4}, "sites": [["Tl", "1a", 0, 0, 0], ["Pu", "1b", 0, 0, 0.5], ["Ge", "2i", 0.4592, 0.4624, 0.2519], ["Br", "2i", 0.2388, 0.8213, 0.2834], ["Br", "2i", 0.2451, 0.3234, 0.4702], ["Br", "2i", 0.2643, 0.8511, 0.7213], ["Br", "2i", 0.2717, 0.3632, 0.0497]]}}, "notes_on_the_results": {"notes": ["Through its 6 Br, Tl shares edges with 2 Pu, and corners with 8 Ge. Through its 6 Br, Pu shares edges with 2 Tl, and corners with 6 Ge. Through its 5 Br, Ge shares an edge with 1 Ge, and corners with 4 Tl and 3 Pu.", "The formation energy is relative to hcp Tl, distorted δ-Pu (not its usual form, antiferromagnetic in r²SCAN+rVV10, unlike the real metal), diamond Ge and solid Br₂.", "The magnetic order is undecided, since the lowest states are too close to rank with confidence.", "The band gap is indirect, from the zone-boundary point k = (0, 0, 0.5) to a point near k = (0.4, 0.38, 0.11). Both edges of the gap belong to the majority spin. The least direct gap within one spin lies at a point near k = (0.39, 0.37, 0.12). r²SCAN puts the filled 5f levels of plutonium too high and the empty ones too low, so the real gap may be much wider than r²SCAN's, as it was by 1.5 to 2 eV in our tests of three dioxides. Here k is in the reciprocal axes of the conventional cell.", "Spin–orbit coupling changes the gap by at most a third, and on average narrows the direct gaps by under a third of the least one, so the bands are taken not to be inverted by it."]}, "run_times": {"relaxation_and_ground_state": ["The learned potential PET-OMat, first guess at the structure, which DFT may not use (12 atoms): 7 s on 4 vCPUs (Intel Xeon).", "r²SCAN+rVV10 single point, 18 runs (spin-polarised): from 25 s (12 atoms, 24 k-points, light settings) to 8.3 min (24 atoms, 48 k-points) on 16 vCPUs (Intel Xeon), summing to 21 min.", "r²SCAN+rVV10 single point, 4 runs (12 atoms, spin-polarised, light settings): from 80 s (16 k-points) to 1.9 min (18 k-points) on 4 vCPUs (Intel Xeon), summing to 6.8 min.", "r²SCAN+rVV10 relaxation, 4 runs (spin-polarised): from 2.0 min (12 atoms, 24 k-points, 2 steps) to 13 min (12 atoms, 24 k-points, 24 steps) on 16 vCPUs (Intel Xeon), summing to 26 min.", "r²SCAN+rVV10 relaxation (24 atoms, 48 k-points, spin-polarised, 2 steps): 7.0 min on 32 vCPUs (Intel Xeon).", "r²SCAN+rVV10 single point with band energies, 3 runs (12 atoms, spin-polarised): from 3.9 min (18 k-points, bands at 20 k-points) to 7.0 min (96 k-points, bands at 107 k-points) on 16 vCPUs (Intel Xeon), summing to 17 min.", "r²SCAN+rVV10+SOC single point with band energies, 2 runs (12 atoms, 18 k-points): 8.1 min (bands at 20 k-points) and 17 min (with a search for the band edges over many further k-points) on 16 vCPUs (Intel Xeon).", "Together these used 28 vCPU-hours."]}}